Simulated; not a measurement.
{"fragment": "CCHCCHCO", "formula": "C5H2O", "face": "Co(0001)", "about": "Part of a network of reactions for the thermal atomic layer deposition of Co on itself. The slab was cut from the crystal at rev-vdW-DF2's lattice (a = 2.478, c = 4.003 Å), and is 6.0 Å thick, with its lowest 50% of atoms held. It's a magnet in rev-vdW-DF2, with up to 1.7 μB on an atom, and the learned potentials that proposed its structures take no spin. In rev-vdW-DF2's tests of this slab with Cl, CO and an adatom, a finer k-mesh than the energies' moved an energy of adsorption by up to 0.02 eV (1.2%), a wider cell (where the site was the same) by 0.01 eV (0.7%), and more held layers by 0.02 eV (0.9%), where the percentages are of those energies' mean size. r²SCAN+rVV10 makes the clean slab a stronger magnet than rev-vdW-DF2 does (1.80 μB an atom against 1.67), and can stand apart on it: counted from CH₄ and H₂, it puts a C atom 0.67 eV higher, against at most 0.13 on the pure metals without spin.", "method": "Plane-wave PAW DFT. rev-vdW-DF2 made the structures and vibrations, from starts that learned potentials proposed, and r²SCAN+rVV10, optB88-vdW and RPBE are single points on those structures. optB88-vdW is close kin to rev-vdW-DF2, so their agreement shows little, and RPBE has no dispersion, so it binds large fragments too weakly. A star marks what is adsorbed. Each fragment is alone in its cell on a clean face, where a film that grows is crowded and rough. Energies are electronic, with no zero-point energy unless they say so. The slab is Co64, with its lowest 32 atoms held, in a cell of 0.85 nm² by 22.5 Å, with a dipole correction. Its k-mesh is 2×2 shifted for structures and 3×3 shifted for energies, which are extrapolated from a Gaussian smearing of 0.2 eV. Each energy had a search for lower electronic states. rev-vdW-DF2's also tested for a magnet, and the other methods have spin only where it found one. Free molecules and solids were relaxed in rev-vdW-DF2 too, in cells and meshes of their own, and each method has one cutoff for them and the slab. Atoms count as bonded within 1.22 times the sum of their covalent radii plus 0.1 Å, and hollows of different stacking aren't told apart. Wavenumbers are with the slab held still, so by the reduced mass the stretch of a bond to one of its atoms is too low, by up to about half where that atom is much the lighter.", "search": "The learned potential PET-MAD relaxed 112 starts, which were made by docking it at random sites. It then tried 96 changes to the lowest. Another learned potential relaxed 144 more starts. DFT relaxed 3 of the proposed structures.", "known_errors": ["Against 9 binding energies of H, O and small molecules on Ru, Rh and Ir, derived from measurements, the mean absolute error was 0.33 eV (29% of the mean size) in rev-vdW-DF2, 0.49 (43%) in r²SCAN+rVV10, 0.33 (29%) in optB88-vdW and 0.29 (25%) in RPBE. In rev-vdW-DF2, all of them were too strong. RPBE's error is mostly that of NH₃ and two alkanes, which it binds too weakly or not at all. In rev-vdW-DF2, 7 differences between them of over 0.2 eV (0.61 on average) were 25% off, and 100% had the right sign. So rev-vdW-DF2 missed our pass mark (0.2 eV and 25%, with differences under 50% off and 85% right in sign). Trends between faces are barely tested. No measured case had a halogen, a precursor or a large ligand, or was on Mo or a compound.", "A random 75 early fragments were searched again, about three times as hard and from another seed. In rev-vdW-DF2 that found a state over 0.1 eV lower (3% of a mean formation energy) in 6 of them, by at most 0.8 eV. The larger ones among them had had about 50 to 65 starts on PET-MAD, where later ones have 112."], "first_starts_that_became_something_else_on_PET-MAD": {"CCCCHCO* + H*": 4, "CCHC(CH)CO*": 1, "CHC(C)CHCO*": 1, "CHCCCHCO*": 1, "others": 4}, "formation_energy_eV": {"reaction": "5 CH4(g) + H2O(g) → CCHCCHCO* + 10 H2(g)", "rev-vdW-DF2": 6.21, "r²SCAN+rVV10": 7.48, "optB88-vdW": 6.29, "RPBE": 8.49, "range": "2.28 eV, 32% of their mean size (1.27 eV without RPBE)", "signs": "agree"}, "in_rev-vdW-DF2": {"bonded": "C to 3 Co (×3); C to 1 Co (×2); O to 1 Co", "bonds_to_the_slab_Å": {"C1–Co(s)": [1.84, 1.86, 1.94], "C2–Co(s)": [2.1], "C4–Co(s)": [1.94, 2.16, 2.3], "C5–Co(s)": [2.18], "C7–Co(s)": [1.93, 2.1, 2.27], "O8–Co(s)": [1.97]}, "own_bonds_Å": {"C1–C2": 1.42, "C2–H3": 1.1, "C2–C4": 1.44, "C4–C5": 1.43, "C5–H6": 1.1, "C5–C7": 1.43, "C7–O8": 1.3}, "bader_charge_e": -1.45, "bader_charges_e": {"C1": -0.51, "C2": -0.07, "H3": 0.06, "C4": -0.28, "C5": -0.08, "H6": 0.06, "C7": 0.42, "O8": -1.03}, "work_function_eV": {"clean": 5.21, "with_it": 4.96}, "d_band_centre_of_the_bonded_atoms_when_clean_eV": -1.39, "moment_of_the_cell_μB": {"clean": 106.89, "with_it": 103.05}, "largest_move_of_a_slab_atom_Å": 0.12, "wavenumbers_cm-1": "145 173 213 255 310 352 390 416 419 458 503 522 635 789 821 1073 1082 1113 1170 1278 1319 1356 2991 2994", "poses_and_their_eV_above_it_on_the_structures_mesh": [["C to 3 Co (×3); C to 1 Co (×2); O to 1 Co", 0.0], ["C to 3 Co (×3); C to 1 Co (×2); O to 1 Co", 0.12]], "structure_Å": "C1 0.00 0.00 1.19; C2 1.10 -0.29 2.03; H3 1.03 -0.96 2.89; C4 2.37 0.22 1.57; C5 3.61 -0.22 2.14; H6 3.63 -0.88 3.02; C7 4.84 0.19 1.55; O8 6.01 -0.20 1.95; Co(s) -1.21 -0.80 0.05; Co(s) 1.30 -0.84 0.01; Co(s) 0.01 1.44 0.01; Co(s) 3.75 -0.82 0.05; Co(s) 2.49 1.42 0.05; Co(s) 6.29 -0.79 0.10; Co(s) 4.95 1.40 0.05"}, "doubts": ["Some of these results are doubtful; see the notes after them."], "notes_on_the_results": {"doubts": ["It changes the cell's moment by -3.8 μB in rev-vdW-DF2, but by -1.6 in r²SCAN+rVV10, so their magnetic states may differ."]}, "run_times": ["a search for a fragment's poses with the learned potential PET-MAD (72 atoms): 453 s on 16 vCPUs (Intel Xeon).", "relaxations with a learned potential, and not DFT (72 atoms): 26 s on one shared H100.", "rev-vdW-DF2 relaxation of a slab, 4 runs (64 to 72 atoms): 82 to 458 s each on 16 vCPUs (Intel Xeon).", "rev-vdW-DF2 single point on a slab, with a search for lower electronic states, 3 runs (64 to 72 atoms): 138 to 524 s each on 16 vCPUs (Intel Xeon).", "r²SCAN+rVV10 single point on a slab, with a search for lower electronic states, 2 runs (64 to 72 atoms): 241 to 291 s each on 16 vCPUs (AMD EPYC).", "optB88-vdW single point on a slab, with a search for lower electronic states, 2 runs (64 to 72 atoms): 198 to 277 s each on 16 vCPUs (AMD EPYC, Intel Xeon).", "RPBE single point on a slab, with a search for lower electronic states, 2 runs (64 to 72 atoms): 124 to 331 s each on 16 vCPUs (AMD EPYC).", "rev-vdW-DF2 force constants of an adsorbate by finite differences in the DFT code, 2 runs (72 atoms): 870 to 981 s each on 16 vCPUs (Intel Xeon)."]}